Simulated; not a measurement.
{"formula": "CaHf(PO4)2", "space_group": "C2/m", "property": "relaxed structure and formation energy", "method": {"name": "r²SCAN", "program": "dft", "known_error": "On oxides and halides in our tests, it missed measured formation enthalpies by 0.07 eV per atom and volumes by 1% on average. Its competing phases and elements may have used one too. Put on one zero, their energies agreed within 0.13 meV per atom in nine of ten, but about one magnetic run in fifty ended in another state."}, "notes": ["A learned potential took the relaxation's first steps, and DFT finished it. No distortion of lower symmetry was looked for, except any that an order of spins or orbitals brings, so the crystal may be unstable against one.", "The values with spin–orbit coupling rest on a further run, with no atom moved. All the others leave it out.", "The hull is built from a list of measured and predicted phases of these elements, in the same method. Most of those were relaxed by a learned potential and then loosely by DFT, which in a few left the potential's cell as it was.", "In our tests the cohesive energies of 22 transition metals missed by 0.4 eV per atom on average, and a compound carries its elements' errors in proportion.", "A label such as O1 counts that element's sites, in the structure's order.", "Through its 6 O, Ca shares edges with 2 Hf, and corners with 6 P. Through its 6 O, Hf shares edges with 2 Ca, and corners with 6 P. Through its 4 O, P shares corners with 3 Ca and 3 Hf.", "The formation energy is relative to fcc Ca, hcp Hf, black P (measured enthalpies usually start from red P or else from white P, which lies higher) and O₂ molecules.", "The gap in r²SCAN is typically 20 to 30% too narrow, by our tests."], "structure": {"cell": {"a": 8.19, "b": 5.335, "c": 7.172, "beta": 89.69}, "sites": [["Ca", "2a", 0, 0, 0], ["Hf", "2c", 0, 0, 0.5], ["P", "4i", 0.3575, 0, 0.2641], ["O", "4i", 0.2396, 0, 0.4313], ["O", "4i", 0.2763, 0, 0.0777], ["O", "8j", 0.033, 0.2621, 0.7147]], "relaxed_in": "r²SCAN", "before_relaxation": {"source": "a calculated one, made by putting other elements into a structure from the Materials Project or the Crystallography Open Database and relaxing it with the learned potential PET-OMat", "space_group": "C2/m", "cell": {"a": 8.32, "b": 5.375, "c": 7.243, "beta": 90.14}, "sites": [["Ca", "2a", 0, 0, 0], ["Hf", "2c", 0, 0, 0.5], ["P", "4i", 0.3536, 0, 0.2659], ["O", "4i", 0.2355, 0, 0.4305], ["O", "4i", 0.273, 0, 0.0791], ["O", "8j", 0.0373, 0.2621, 0.7119]]}}, "values": {"formation_energy_eV_per_atom": -3.05, "energy_above_hull_meV_per_atom": 35, "cohesive_energy_eV_per_atom": 6.21, "band_gap_eV": 4.97, "gap_is_direct": true, "least_direct_gap_eV": 4.97, "density_g_per_cm3": 4.33, "volume_Å3_per_atom": 13.06, "magnetic_order": "none", "formation_energy_with_spin_orbit_eV_per_atom": -3.049, "band_gap_with_spin_orbit_eV": 4.96, "least_direct_gap_with_spin_orbit_eV": 4.96, "dimensions_of_bonding": 3, "is_polar": false, "nearest_neighbours_Å": {"P–O": 1.5, "Hf–O": 2.02, "Ca–O": 2.33}, "neighbours": {"Ca": "6 O (2 at 2.33 and 4 at 2.49 Å) [CaO₆ octahedron, angles 68 to 112°; 4 more O at 3.28 Å]", "Hf": "6 O (2 at 2.02 and 4 at 2.10 Å) [HfO₆ octahedron, angles 84 to 96°]", "P": "4 O (1 at 1.50, 1 at 1.54 and 2 at 1.56 Å)", "O1": "1 P at 1.54 Å and 1 Hf at 2.02 Å (P–O–Hf 143°)", "O2": "1 P at 1.50 Å and 1 Ca at 2.33 Å", "O3": "1 P at 1.56 Å, 1 Hf at 2.10 Å (P–O–Hf 134°) and 1 Ca at 2.49 Å"}, "shortest_distances_of_other_pairs_Å": {"Ca–Hf": 3.59}, "lowest_mixture_of_other_formulas": [{"formula": "CaHf4(PO4)6", "space_group": "R-3", "share_of_atoms": 0.729, "formation_energy_eV_per_atom": -3.05, "structure_is_by_analogy": true}, {"formula": "Ca3(PO4)2", "space_group": "R3", "share_of_atoms": 0.271, "formation_energy_eV_per_atom": -3.138, "structure_is_from": "the Materials Project"}], "energy_above_that_mixture_meV_per_atom": 24}, "notes_on_the_results": {"notes": ["The crystal lies 35 meV per atom above another structure of this formula, one built by analogy with a form of CaZrP₂O₈, in space group Pnma. That structure has a formation energy of −3.085 eV per atom and 12.6 Å³ per atom, and is listed with 48 atoms in its primitive cell. On its own mesh of k-points, that structure's gap is 5.9 eV in r²SCAN.", "No moments survive from a start with parallel spins.", "The band gap is direct, at the zone-boundary point k = (1, 0, 0). Here k is in the reciprocal axes of the conventional cell."]}, "run_times": {"relaxation_and_ground_state": ["The learned potential PET-MAD, first guess at the structure, which DFT may not use (12 atoms): 13 s on 4 vCPUs (Intel Xeon).", "r²SCAN single point, 3 runs (12 atoms): from 9 s (48 k-points) to 15 s (240 k-points) on 4 vCPUs (AMD EPYC), summing to 39 s.", "r²SCAN relaxation (12 atoms, 60 k-points, 6 steps): 22 s on 4 vCPUs (AMD EPYC).", "r²SCAN single point with band energies (12 atoms, 60 k-points, bands at 129 k-points): 7 s on 16 vCPUs (AMD EPYC).", "r²SCAN single point with band energies (12 atoms, 60 k-points, bands at 31 k-points): 18 s on 4 vCPUs (AMD EPYC).", "r²SCAN+SOC single point with band energies (12 atoms, 48 k-points, bands at 13 k-points): 8 s on 16 vCPUs (AMD EPYC).", "Together these used 10 vCPU-minutes."]}}